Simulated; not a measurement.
{"formula": "AgCdInSe3", "space_group": "Cm", "property": "point defect", "of": {"defect": "In vacancy"}, "method": {"name": "HSE06 supercell at one k-point, with the atoms held where r²SCAN+rVV10 left them after a search in PBEsol, and corrected for its size", "program": "VASP 6.6.1, with our DFT code for the band gap and the permittivities, and pydefect 0.10.1 for the correction", "known_error": "This sort of defect wasn't checked systematically, but donors' levels deeper than 0.1 eV were 0.3 eV from measured ones on average, and anion vacancies' 0.5 eV; it binds localised holes less deeply than our study in r²SCAN, by up to 2 eV in the widest gaps."}, "notes": ["At a charge of −1 or above, the vacancy's holes can bond the anions around it in many ways. So further starting structures brought those anions together, or moved one towards the empty site. The most promising new structures, if any, were also relaxed in r²SCAN+rVV10, and count where it finds them clearly lower. A still lower one isn't ruled out.", "The remaining notes are on the crystal's structure and ground state.", "r²SCAN+rVV10 puts Cu's and Ag's filled d levels too high, so such a compound's gap is typically 0.6 to 1.1 eV too narrow, and can close."], "caution": "Some of these results are doubtful; see the notes after them.", "structure": {"cell": {"a": 14.222, "b": 4.262, "c": 6.125, "beta": 115.62}, "sites": [["Ag", "2a", 0, 0, 0], ["Cd", "2a", 0.3344, 0, 0.3319], ["In", "2a", 0.6626, 0, 0.6458], ["Se", "2a", 0.1652, 0, 0.9042], ["Se", "2a", 0.4988, 0, 0.2459], ["Se", "2a", 0.831, 0, 0.5826]], "relaxed_in": "r²SCAN+rVV10", "starting_structure": "a calculated one, made by putting other elements into a structure from the Materials Project or the Crystallography Open Database and relaxing it with the learned potential PET-OMat"}, "values": {"host_band_gap_eV": 0.74, "stable_charges": [1, -1], "further_charges_may_be_stable": true, "transition_levels": [{"charges": "+1/-1", "above_valence_band_eV": 0.35, "below_conduction_band_eV": 0.39}]}, "ground_state": {"method": "r²SCAN+rVV10", "program": "our DFT code", "energy_above_hull_meV_per_atom": 14, "magnetic_order": "none"}, "notes_on_the_results": {"notes": ["Charges from +3 to −3 were calculated, in a supercell of 48 atoms whose images lie 10.5 Å apart. There, at one mean-value k-point, away from Γ, VASP relaxed 42 defect structures with PBEsol, and then, with r²SCAN+rVV10, the best at each charge that the defect held. A relaxation stops, often at its first step in the second functional, once it is predicted to gain under 4 meV more in the first or 8 meV in the second, and that gain is counted. One that runs out of steps may have up to 50 meV left. The size correction (after Kumagai and Oba) uses a static permittivity of 10.0 to 11.1 by axis, from our DFT code's perturbation theory with r²SCAN. That functional gives this crystal a direct gap of only 0.22 eV, so the permittivity is a rough one, from a coarse k-mesh that avoids the points of high symmetry.", "VASP then ran HSE06 on seven of the defect's structures and on the perfect cell, with the atoms held. Those are the states that were stable in r²SCAN or might become so, and the hybrid hasn't tested any other charge. The valence-band top is the perfect cell's highest level, moved by r²SCAN's step from its k-point to the true top, and the gap of 0.7 eV is HSE06's by our DFT code.", "As the Fermi level rises through the gap, the defect's charge goes from +1 to −1. (+1/−1) lies 0.35 eV above the valence-band top and 0.39 eV below the conduction-band bottom. It takes more than one electron at once (negative U), and there the charge 0 lies 0.32 eV higher by a hydrogen-like estimate.", "Counting from the valence-band top, the study from r²SCAN+rVV10's energies, in the same gap, has (+1/−1) at 0.16 eV; (−1/−2) unsettled at 0.46 eV. That study's energy at a charge of −2 isn't plain r²SCAN's, whose self-interaction tends to spread a carrier. The trapped hole's energy is taken from its orbital, as calculated in the same structure without that carrier.", "At a charge of −1, one Se atom nearby moves 1.3 Å towards the site, and then has 1 Se at 2.44 Å and 2 Cd at 2.70 Å. At a charge of +1, one Se atom nearby moves 3.2 Å, into the empty site, and then has 3 Se at 2.49 to 2.66 Å.", "With self-interaction taken out, the study in r²SCAN traps a hole 1.03 eV from the valence-band top, at a charge of −2. Methods can differ by half an eV or more on such a carrier, even on one structure.", "At a charge of +1 it has in effect become Se on In's site beside a vacancy of Se. No barrier to that change was calculated, so a plain vacancy may persist, with other levels. Only the nearest neighbours are listed, so longer bonds may be left out.", "The study in r²SCAN has these doubts, which the hybrid hasn't tested. With the Fermi level at the conduction-band bottom, Cd on In's site and a distant vacancy of Cd together cost 0.9 eV less, so there this vacancy may turn into such a pair."]}, "run_times": {"this_property": ["Our DFT code, r²SCAN single point, 2 runs (6 atoms): 9 s (60 k-points) and 12 s (243 k-points) on 4 vCPUs.", "Our DFT code, r²SCAN single point with band energies, 4 runs (6 atoms, 135 k-points): from 10 s (bands at 5 k-points) to 32 s (bands at 205 k-points) on 4 vCPUs, summing to 80 s.", "Our DFT code, HSE06 single point with band energies, 2 runs (6 atoms, 135 k-points): 2.5 min (bands at 1 k-point) and 3.6 min (bands at 5 k-points) on 16 vCPUs (AMD EPYC).", "Our DFT code, HSE06 single point (6 atoms, 135 k-points): 2.6 min on 16 vCPUs (AMD EPYC).", "Our DFT code, r²SCAN DFPT permittivity and Born charges with their ground state (6 atoms, 48 k-points): 3.6 min on 4 vCPUs (AMD EPYC).", "Our DFT code, r²SCAN DFPT Γ-point phonons with their ground state (6 atoms, 48 k-points): 4.3 min on 16 vCPUs (AMD EPYC).", "pydefect, finite-size charge corrections, 64 runs: 2 to 4 s each on 4 vCPUs, summing to 2.4 min.", "Its runs, timed or not, include those on the perfect crystal, and the semilocal search for the defect's structures."]}}